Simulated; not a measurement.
{"formula": "CuVO(SeO3)2", "space_group": "P2_1/c", "property": "a calculation that gave no result", "of": {"calculation": "the phonons' Boltzmann equation", "settings": {"functional": "r2SCAN", "temperature": 300, "grain": 100}}, "method": {"name": "the phonons' Boltzmann equation, for the crystal as relaxed in r²SCAN+rVV10", "program": "dft"}, "notes": ["The remaining notes are on the crystal's structure and ground state.", "r²SCAN binds monovalent Cu in oxides too weakly against divalent Cu and the metal, by about 0.1 eV for each Cu atom in our test against measurement. So it makes Cu₂O unstable against CuO and Cu, though the real one is stable.", "Without a U, the gap in r²SCAN+rVV10 of a compound with moments on an open d shell can be several times too narrow.", "r²SCAN+rVV10 can choose the wrong magnetic order, or give one to a crystal that really has none."], "structure": {"cell": {"a": 7.865, "b": 8.826, "c": 8.415, "beta": 101.04}, "sites": [["Cu", "4e", 0.1323, 0.1231, 0.4836], ["V", "4e", 0.2005, 0.5068, 0.4454], ["Se", "4e", 0.1771, 0.673, 0.785], ["Se", "4e", 0.383, 0.2305, 0.2506], ["O", "4e", 0.0587, 0.595, 0.6103], ["O", "4e", 0.0822, 0.5923, 0.9325], ["O", "4e", 0.0839, 0.6534, 0.2748], ["O", "4e", 0.2286, 0.181, 0.0787], ["O", "4e", 0.2772, 0.1028, 0.7702], ["O", "4e", 0.3349, 0.1074, 0.3873], ["O", "4e", 0.365, 0.6109, 0.5179]], "relaxed_in": "r²SCAN+rVV10", "starting_structure": "a measured one from the Crystallography Open Database"}, "ground_state": {"method": "r²SCAN+rVV10", "program": "dft", "energy_above_hull_meV_per_atom": 15, "magnetic_order": "antiferromagnetic"}, "notes_on_the_results": {"notes": ["The conductivity isn't settled, since the calculation of too many of the first displaced supercells failed."]}, "run_times": {"this_calculation": ["Drawing of randomly displaced supercells: 14 s on 4 vCPUs (Intel Xeon).", "r²SCAN+rVV10 single point, out of memory, 2 runs (440 atoms, 2×2×2 k-mesh, spin-polarised): 15 s each on 16 vCPUs.", "r²SCAN+rVV10 single point, 2 runs (264 atoms, 2×2×2 k-mesh, spin-polarised): 7.3 to 15 min each on 16 vCPUs.", "Together these used 6.2 vCPU-hours."]}}